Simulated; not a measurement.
{"formula": "Y3Si5ON9", "space_group": "Pbcm", "property": "infrared spectrum", "method": {"name": "r²SCAN, from the harmonic vibrations at Γ and the Born charges", "program": "dft", "known_error": "In our tests of r²SCAN on 200 measured infrared and Raman lines of 41 crystals, half of the frequencies were within 1.6% and nine in ten within 7%, soft ones worst, but no intensity was compared with a measurement."}, "notes": ["By symmetry, the optical modes are 28Ag + 29B1g + 23B2g + 22B3g, seen in Raman spectra alone; 25B1u + 31B2u + 30B3u, seen in infrared spectra alone; and 25Au, seen in neither.", "Only a few kinds of bond are examined in naming a mode's motion, so it may also stretch others.", "The lines are at their harmonic, transverse frequencies. Stability away from Γ wasn't calculated. Intensities are areas, averaged over directions and for a mole of the formula as it's written. A relative one has the largest as 100, and is null where symmetry forbids the line. Brackets give the direction of the field that is absorbed. Only the main shares of the kinetic energy are given.", "The remaining notes are on the crystal's structure and ground state.", "The gap in r²SCAN is typically 20 to 30% too narrow, by our tests."], "caution": "Some of these results are doubtful; see the notes after them.", "structure": {"cell": {"a": 4.974, "b": 16.15, "c": 10.664}, "sites": [["Y", "4d", 0.2961, 0.204, 0.25], ["Y", "8e", 0.3375, 0.0999, 0.5713], ["Si", "4c", 0.8176, 0.25, 0], ["Si", "4d", 0.2511, 0.83, 0.25], ["Si", "4d", 0.3901, 0.027, 0.25], ["Si", "8e", 0.1042, 0.5762, 0.1037], ["O", "4d", 0.0818, 0.3329, 0.25], ["N", "4a", 0, 0, 0], ["N", "4d", 0.0588, 0.0629, 0.25], ["N", "4d", 0.404, 0.9242, 0.25], ["N", "8e", 0.0231, 0.1706, 0.056], ["N", "8e", 0.3895, 0.7176, 0.621], ["N", "8e", 0.4471, 0.5676, 0.1203]], "relaxed_in": "r²SCAN", "starting_structure": "a measured one from the Crystallography Open Database"}, "values": {"infrared_active_lines": 86, "strongest_line_cm-1": 843, "its_intensity_km_per_mol": 1716, "total_intensity_km_per_mol": 23012, "highest_polar_longitudinal_frequency_cm-1": 1198, "lines": [{"frequency_cm-1": 84, "symmetry": "Au", "relative_intensity": null, "raman_active": false, "kinetic_energy": "Y 55%, N 26%, Si 19%"}, {"frequency_cm-1": 91, "symmetry": "Au", "relative_intensity": null, "raman_active": false, "kinetic_energy": "Y 85%"}, {"frequency_cm-1": 94, "symmetry": "Ag", "relative_intensity": null, "raman_active": true, "kinetic_energy": "Y 65%, Si 17%"}, {"frequency_cm-1": 95, "symmetry": "B2g", "relative_intensity": null, "raman_active": true, "kinetic_energy": "Y 77%"}, {"frequency_cm-1": 95, "symmetry": "B2u (∥ b)", "relative_intensity": 2, "raman_active": false, "kinetic_energy": "Y 51%, Si 24%, N 23%"}, {"frequency_cm-1": 113, "symmetry": "B2g", "relative_intensity": null, "raman_active": true, "kinetic_energy": "Y 77%"}, {"frequency_cm-1": 113, "symmetry": "Ag", "relative_intensity": null, "raman_active": true, "kinetic_energy": "Y 90%"}, {"frequency_cm-1": 113, "symmetry": "B3u (∥ a)", "relative_intensity": 1, "raman_active": false, "kinetic_energy": "Y 88%"}, {"frequency_cm-1": 114, "symmetry": "B1u (∥ c)", "relative_intensity": 0, "raman_active": false, "kinetic_energy": "Y 72%, N 22%"}, {"frequency_cm-1": 115, "symmetry": "B1g", "relative_intensity": null, "raman_active": true, "kinetic_energy": "Y 88%"}, {"frequency_cm-1": 116, "symmetry": "B3g", "relative_intensity": null, "raman_active": true, "kinetic_energy": "Y 96%"}, {"frequency_cm-1": 119, "symmetry": "B2u (∥ b)", "relative_intensity": 5, "raman_active": false, "kinetic_energy": "Y 87%"}, {"frequency_cm-1": 121, "symmetry": "B3g", "relative_intensity": null, "raman_active": true, "kinetic_energy": "Y 88%"}, {"frequency_cm-1": 121, "symmetry": "B1u (∥ c)", "relative_intensity": 0, "raman_active": false, "kinetic_energy": "Y 69%, N 18%"}, {"frequency_cm-1": 121, "symmetry": "Au", "relative_intensity": null, "raman_active": false, "kinetic_energy": "Y 67%, N 16%"}, {"frequency_cm-1": 129, "symmetry": "B1u (∥ c)", "relative_intensity": 12, "raman_active": false, "kinetic_energy": "Y 67%, N 20%"}, {"frequency_cm-1": 137, "symmetry": "B1g", "relative_intensity": null, "raman_active": true, "kinetic_energy": "Y 86%"}, {"frequency_cm-1": 138, "symmetry": "B2g", "relative_intensity": null, "raman_active": true, "kinetic_energy": "Y 88%"}, {"frequency_cm-1": 142, "symmetry": "Ag", "relative_intensity": null, "raman_active": true, "kinetic_energy": "Y 90%"}, {"frequency_cm-1": 146, "symmetry": "B1g", "relative_intensity": null, "raman_active": true, "kinetic_energy": "Y 91%"}, {"frequency_cm-1": 151, "symmetry": "B3u (∥ a)", "relative_intensity": 0, "raman_active": false, "kinetic_energy": "Y 83%"}, {"frequency_cm-1": 160, "symmetry": "B2u (∥ b)", "relative_intensity": 20, "raman_active": false, "kinetic_energy": "Y 53%, N 28%, Si 18%"}, {"frequency_cm-1": 162, "symmetry": "B3g", "relative_intensity": null, "raman_active": true, "kinetic_energy": "Y 87%"}, {"frequency_cm-1": 165, "symmetry": "Au", "relative_intensity": null, "raman_active": false, "kinetic_energy": "Y 47%, N 42%"}, {"frequency_cm-1": 172, "symmetry": "B3u (∥ a)", "relative_intensity": 7, "raman_active": false, "kinetic_energy": "Y 67%, N 17%, Si 16%"}, {"frequency_cm-1": 177, "symmetry": "Ag", "relative_intensity": null, "raman_active": true, "kinetic_energy": "Y 69%, N 17%"}, {"frequency_cm-1": 178, "symmetry": "B2u (∥ b)", "relative_intensity": 14, "raman_active": false, "kinetic_energy": "Y 72%"}, {"frequency_cm-1": 179, "symmetry": "B1u (∥ c)", "relative_intensity": 0, "raman_active": false, "kinetic_energy": "Y 47%, N 37%, Si 16%"}, {"frequency_cm-1": 179, "symmetry": "B2g", "relative_intensity": null, "raman_active": true, "kinetic_energy": "Y 59%, Si 20%, N 17%"}, {"frequency_cm-1": 179, "symmetry": "B1g", "relative_intensity": null, "raman_active": true, "kinetic_energy": "Y 71%, N 16%"}, {"frequency_cm-1": 188, "symmetry": "Au", "relative_intensity": null, "raman_active": false, "kinetic_energy": "Y 78%"}, {"frequency_cm-1": 192, "symmetry": "B3g", "relative_intensity": null, "raman_active": true, "kinetic_energy": "Y 81%"}, {"frequency_cm-1": 193, "symmetry": "B3u (∥ a)", "relative_intensity": 9, "raman_active": false, "kinetic_energy": "Y 66%, N 21%"}, {"frequency_cm-1": 206, "symmetry": "Ag", "relative_intensity": null, "raman_active": true, "kinetic_energy": "Y 68%, N 15%"}, {"frequency_cm-1": 207, "symmetry": "B2u (∥ b)", "relative_intensity": 4, "raman_active": false, "kinetic_energy": "Y 76%"}, {"frequency_cm-1": 209, "symmetry": "B1u (∥ c)", "relative_intensity": 24, "raman_active": false, "kinetic_energy": "N 37%, Y 31%, Si 27%"}, {"frequency_cm-1": 215, "symmetry": "B1g", "relative_intensity": null, "raman_active": true, "kinetic_energy": "Y 60%, N 19%"}, {"frequency_cm-1": 219, "symmetry": "B2g", "relative_intensity": null, "raman_active": true, "kinetic_energy": "Y 53%, N 27%, Si 18%"}, {"frequency_cm-1": 220, "symmetry": "B3u (∥ a)", "relative_intensity": 0, "raman_active": false, "kinetic_energy": "Y 51%, N 29%"}, {"frequency_cm-1": 221, "symmetry": "B1u (∥ c)", "relative_intensity": 2, "raman_active": false, "kinetic_energy": "N 44%, Si 37%, Y 18%"}, {"frequency_cm-1": 226, "symmetry": "B1g", "relative_intensity": null, "raman_active": true, "kinetic_energy": "Si 36%, N 33%, Y 27%"}, {"frequency_cm-1": 230, "symmetry": "B3u (∥ a)", "relative_intensity": 5, "raman_active": false, "kinetic_energy": "N 56%, Si 26%"}, {"frequency_cm-1": 235, "symmetry": "B2u (∥ b)", "relative_intensity": 8, "raman_active": false, "kinetic_energy": "Y 46%, N 36%, Si 17%"}, {"frequency_cm-1": 240, "symmetry": "Au", "relative_intensity": null, "raman_active": false, "kinetic_energy": "N 54%, Si 32%"}, {"frequency_cm-1": 241, "symmetry": "Ag", "relative_intensity": null, "raman_active": true, "kinetic_energy": "Si 34%, N 32%, Y 31%"}, {"frequency_cm-1": 254, "symmetry": "B2g", "relative_intensity": null, "raman_active": true, "kinetic_energy": "Si 42%, N 31%, Y 22%"}, {"frequency_cm-1": 254, "symmetry": "B1g", "relative_intensity": null, "raman_active": true, "kinetic_energy": "Si 52%, N 33%, Y 15%"}, {"frequency_cm-1": 266, "symmetry": "Ag", "relative_intensity": null, "raman_active": true, "kinetic_energy": "N 39%, Y 30%, Si 28%"}, {"frequency_cm-1": 268, "symmetry": "B3g", "relative_intensity": null, "raman_active": true, "kinetic_energy": "N 50%, Si 31%"}, {"frequency_cm-1": 268, "symmetry": "B2u (∥ b)", "relative_intensity": 7, "raman_active": false, "kinetic_energy": "N 58%, Si 21%, Y 17%"}, {"frequency_cm-1": 277, "symmetry": "B2u (∥ b)", "relative_intensity": 2, "raman_active": false, "kinetic_energy": "N 49%, Si 30%"}, {"frequency_cm-1": 279, "symmetry": "B3u (∥ a)", "relative_intensity": 7, "raman_active": false, "kinetic_energy": "N 39%, Y 34%, Si 26%"}, {"frequency_cm-1": 282, "symmetry": "Au", "relative_intensity": null, "raman_active": false, "kinetic_energy": "N 67%, Si 20%"}, {"frequency_cm-1": 283, "symmetry": "B1u (∥ c)", "relative_intensity": 0, "raman_active": false, "kinetic_energy": "N 63%, Si 27%"}, {"frequency_cm-1": 285, "symmetry": "Ag", "relative_intensity": null, "raman_active": true, "kinetic_energy": "N 50%, Si 33%"}, {"frequency_cm-1": 285, "symmetry": "Au", "relative_intensity": null, "raman_active": false, "kinetic_energy": "O 36%, N 25%, Y 23%"}, {"frequency_cm-1": 285, "symmetry": "B3g", "relative_intensity": null, "raman_active": true, "kinetic_energy": "N 52%, O 24%, Si 17%"}, {"frequency_cm-1": 287, "symmetry": "B2g", "relative_intensity": null, "raman_active": true, "kinetic_energy": "N 67%, Si 27%"}, {"frequency_cm-1": 288, "symmetry": "B1g", "relative_intensity": null, "raman_active": true, "kinetic_energy": "Si 43%, N 34%, Y 17%"}, {"frequency_cm-1": 294, "symmetry": "B1u (∥ c)", "relative_intensity": 6, "raman_active": false, "kinetic_energy": "O 44%, N 38%"}, {"frequency_cm-1": 299, "symmetry": "B3u (∥ a)", "relative_intensity": 3, "raman_active": false, "kinetic_energy": "N 42%, O 24%, Si 20%"}, {"frequency_cm-1": 300, "symmetry": "B3g", "relative_intensity": null, "raman_active": true, "kinetic_energy": "N 56%, Si 20%, Y 17%"}, {"frequency_cm-1": 303, "symmetry": "B2u (∥ b)", "relative_intensity": 2, "raman_active": false, "kinetic_energy": "N 38%, Si 26%, O 25%"}, {"frequency_cm-1": 304, "symmetry": "B3u (∥ a)", "relative_intensity": 16, "raman_active": false, "kinetic_energy": "N 49%, Si 30%"}, {"frequency_cm-1": 307, "symmetry": "B3g", "relative_intensity": null, "raman_active": true, "kinetic_energy": "Si 50%, N 33%, O 17%"}, {"frequency_cm-1": 309, "symmetry": "B2g", "relative_intensity": null, "raman_active": true, "kinetic_energy": "O 62%, N 26%"}, {"frequency_cm-1": 318, "symmetry": "Ag", "relative_intensity": null, "raman_active": true, "kinetic_energy": "N 49%, Y 32%"}, {"frequency_cm-1": 319, "symmetry": "B1g", "relative_intensity": null, "raman_active": true, "kinetic_energy": "N 35%, Si 26%, O 21%"}, {"frequency_cm-1": 321, "symmetry": "Au", "relative_intensity": null, "raman_active": false, "kinetic_energy": "N 46%, Si 34%"}, {"frequency_cm-1": 322, "symmetry": "B1u (∥ c)", "relative_intensity": 0, "raman_active": false, "kinetic_energy": "N 52%, Si 28%, Y 17%"}, {"frequency_cm-1": 330, "symmetry": "Au", "relative_intensity": null, "raman_active": false, "kinetic_energy": "N 54%, Si 32%"}, {"frequency_cm-1": 331, "symmetry": "B3u (∥ a)", "relative_intensity": 2, "raman_active": false, "kinetic_energy": "N 65%, Si 28%"}, {"frequency_cm-1": 334, "symmetry": "B1g", "relative_intensity": null, "raman_active": true, "kinetic_energy": "N 56%, Si 30%"}, {"frequency_cm-1": 338, "symmetry": "Ag", "relative_intensity": null, "raman_active": true, "kinetic_energy": "O 56%, N 27%"}, {"frequency_cm-1": 340, "symmetry": "B2g", "relative_intensity": null, "raman_active": true, "kinetic_energy": "N 77%, Si 19%"}, {"frequency_cm-1": 345, "symmetry": "B1g", "relative_intensity": null, "raman_active": true, "kinetic_energy": "O 40%, N 39%"}, {"frequency_cm-1": 348, "symmetry": "B3g", "relative_intensity": null, "raman_active": true, "kinetic_energy": "N 72%"}, {"frequency_cm-1": 349, "symmetry": "B2u (∥ b)", "relative_intensity": 0, "raman_active": false, "kinetic_energy": "N 62%, Si 31%"}, {"frequency_cm-1": 350, "symmetry": "B1u (∥ c)", "relative_intensity": 2, "raman_active": false, "kinetic_energy": "N 39%, O 31%, Si 27%"}, {"frequency_cm-1": 350, "symmetry": "Au", "relative_intensity": null, "raman_active": false, "kinetic_energy": "N 68%, Si 22%"}, {"frequency_cm-1": 356, "symmetry": "B3u (∥ a)", "relative_intensity": 4, "raman_active": false, "kinetic_energy": "N 38%, O 33%, Si 25%"}, {"frequency_cm-1": 358, "symmetry": "B2u (∥ b)", "relative_intensity": 0, "raman_active": false, "kinetic_energy": "O 43%, N 32%, Si 24%"}, {"frequency_cm-1": 365, "symmetry": "B2u (∥ b)", "relative_intensity": 0, "raman_active": false, "kinetic_energy": "Si 42%, N 34%"}, {"frequency_cm-1": 370, "symmetry": "Ag", "relative_intensity": null, "raman_active": true, "kinetic_energy": "N 63%, Si 24%"}, {"frequency_cm-1": 373, "symmetry": "B1u (∥ c)", "relative_intensity": 0, "raman_active": false, "kinetic_energy": "N 56%, Si 40%"}, {"frequency_cm-1": 378, "symmetry": "B2g", "relative_intensity": null, "raman_active": true, "kinetic_energy": "N 48%, Si 37%"}, {"frequency_cm-1": 379, "symmetry": "B3u (∥ a)", "relative_intensity": 18, "raman_active": false, "kinetic_energy": "Si 44%, N 35%, O 15%"}, {"frequency_cm-1": 386, "symmetry": "B3g", "relative_intensity": null, "raman_active": true, "kinetic_energy": "N 60%, Si 37%"}, {"frequency_cm-1": 390, "symmetry": "B2g", "relative_intensity": null, "raman_active": true, "kinetic_energy": "Si 61%, N 37%"}, {"frequency_cm-1": 392, "symmetry": "Au", "relative_intensity": null, "raman_active": false, "kinetic_energy": "N 54%, Si 40%"}, {"frequency_cm-1": 396, "symmetry": "B2u (∥ b)", "relative_intensity": 0, "raman_active": false, "kinetic_energy": "N 54%, Si 41%"}, {"frequency_cm-1": 397, "symmetry": "B3u (∥ a)", "relative_intensity": 7, "raman_active": false, "kinetic_energy": "N 71%, Si 17%"}, {"frequency_cm-1": 400, "symmetry": "B1u (∥ c)", "relative_intensity": 3, "raman_active": false, "kinetic_energy": "N 59%, Si 40%"}, {"frequency_cm-1": 412, "symmetry": "Ag", "relative_intensity": null, "raman_active": true, "kinetic_energy": "N 49%, Si 40%"}, {"frequency_cm-1": 415, "symmetry": "B1g", "relative_intensity": null, "raman_active": true, "kinetic_energy": "N 62%, Si 32%"}, {"frequency_cm-1": 425, "symmetry": "Ag", "relative_intensity": null, "raman_active": true, "kinetic_energy": "N 54%, Si 40%"}, {"frequency_cm-1": 425, "symmetry": "B2g", "relative_intensity": null, "raman_active": true, "kinetic_energy": "Si 49%, N 46%"}, {"frequency_cm-1": 427, "symmetry": "Au", "relative_intensity": null, "raman_active": false, "kinetic_energy": "N 49%, Si 40%"}, {"frequency_cm-1": 430, "symmetry": "B1g", "relative_intensity": null, "raman_active": true, "kinetic_energy": "Si 44%, N 41%"}, {"frequency_cm-1": 432, "symmetry": "B3g", "relative_intensity": null, "raman_active": true, "kinetic_energy": "Si 48%, N 36%"}, {"frequency_cm-1": 442, "symmetry": "B3g", "relative_intensity": null, "raman_active": true, "kinetic_energy": "Si 55%, N 43%"}, {"frequency_cm-1": 446, "symmetry": "B2u (∥ b)", "relative_intensity": 0, "raman_active": false, "kinetic_energy": "N 68%, Si 31%"}, {"frequency_cm-1": 453, "symmetry": "B3u (∥ a)", "relative_intensity": 9, "raman_active": false, "kinetic_energy": "N 64%, Si 32%"}, {"frequency_cm-1": 458, "symmetry": "B1u (∥ c)", "relative_intensity": 57, "raman_active": false, "kinetic_energy": "N 50%, Si 48%"}, {"frequency_cm-1": 459, "symmetry": "B3u (∥ a)", "relative_intensity": 2, "raman_active": false, "kinetic_energy": "N 51%, Si 48%"}, {"frequency_cm-1": 463, "symmetry": "Au", "relative_intensity": null, "raman_active": false, "kinetic_energy": "N 61%, Si 36%"}, {"frequency_cm-1": 470, "symmetry": "B2u (∥ b)", "relative_intensity": 81, "raman_active": false, "kinetic_energy": "N 68%, Si 26%"}, {"frequency_cm-1": 471, "symmetry": "Au", "relative_intensity": null, "raman_active": false, "kinetic_energy": "N 51%, Si 45%"}, {"frequency_cm-1": 480, "symmetry": "B3g", "relative_intensity": null, "raman_active": true, "kinetic_energy": "N 54%, Si 42%"}, {"frequency_cm-1": 486, "symmetry": "B1g", "relative_intensity": null, "raman_active": true, "kinetic_energy": "N 62%, Si 35%"}, {"frequency_cm-1": 491, "symmetry": "Ag", "relative_intensity": null, "raman_active": true, "kinetic_energy": "N 50%, Si 46%"}, {"frequency_cm-1": 493, "symmetry": "B1u (∥ c)", "relative_intensity": 31, "raman_active": false, "kinetic_energy": "N 86%"}, {"frequency_cm-1": 499, "symmetry": "B2g", "relative_intensity": null, "raman_active": true, "kinetic_energy": "Si 51%, N 48%"}, {"frequency_cm-1": 501, "symmetry": "B1g", "relative_intensity": null, "raman_active": true, "kinetic_energy": "N 77%, Si 15%"}, {"frequency_cm-1": 505, "symmetry": "Ag", "relative_intensity": null, "raman_active": true, "kinetic_energy": "N 71%, Si 27%"}, {"frequency_cm-1": 506, "symmetry": "Au", "relative_intensity": null, "raman_active": false, "kinetic_energy": "N 74%, Si 26%"}, {"frequency_cm-1": 506, "symmetry": "B2u (∥ b)", "relative_intensity": 2, "raman_active": false, "kinetic_energy": "N 57%, Si 35%"}, {"frequency_cm-1": 508, "symmetry": "B1u (∥ c)", "relative_intensity": 2, "raman_active": false, "kinetic_energy": "N 57%, Si 42%"}, {"frequency_cm-1": 511, "symmetry": "B3u (∥ a)", "relative_intensity": 2, "raman_active": false, "kinetic_energy": "N 68%, Si 23%"}, {"frequency_cm-1": 529, "symmetry": "B2u (∥ b)", "relative_intensity": 32, "raman_active": false, "kinetic_energy": "Si 49%, N 49%"}, {"frequency_cm-1": 531, "symmetry": "B2g", "relative_intensity": null, "raman_active": true, "kinetic_energy": "N 66%, Si 28%"}, {"frequency_cm-1": 532, "symmetry": "B1g", "relative_intensity": null, "raman_active": true, "kinetic_energy": "Si 63%, N 34%"}, {"frequency_cm-1": 542, "symmetry": "Ag", "relative_intensity": null, "raman_active": true, "kinetic_energy": "N 67%, Si 28%"}, {"frequency_cm-1": 547, "symmetry": "B3g", "relative_intensity": null, "raman_active": true, "kinetic_energy": "N 49%, Si 47%"}, {"frequency_cm-1": 553, "symmetry": "B2u (∥ b)", "relative_intensity": 6, "raman_active": false, "kinetic_energy": "N 83%, Si 16%"}, {"frequency_cm-1": 553, "symmetry": "B1u (∥ c)", "relative_intensity": 49, "raman_active": false, "kinetic_energy": "N 69%, Si 29%"}, {"frequency_cm-1": 557, "symmetry": "B3u (∥ a)", "relative_intensity": 9, "raman_active": false, "kinetic_energy": "N 82%, Si 17%"}, {"frequency_cm-1": 560, "symmetry": "B2u (∥ b)", "relative_intensity": 2, "raman_active": false, "kinetic_energy": "N 62%, Si 35%"}, {"frequency_cm-1": 568, "symmetry": "B2g", "relative_intensity": null, "raman_active": true, "kinetic_energy": "N 72%, Si 26%"}, {"frequency_cm-1": 576, "symmetry": "B3u (∥ a)", "relative_intensity": 13, "raman_active": false, "kinetic_energy": "Si 53%, N 45%"}, {"frequency_cm-1": 577, "symmetry": "Ag", "relative_intensity": null, "raman_active": true, "kinetic_energy": "Si 63%, N 33%"}, {"frequency_cm-1": 579, "symmetry": "B1g", "relative_intensity": null, "raman_active": true, "kinetic_energy": "N 65%, Si 32%"}, {"frequency_cm-1": 584, "symmetry": "B1u (∥ c)", "relative_intensity": 5, "raman_active": false, "kinetic_energy": "N 87%"}, {"frequency_cm-1": 587, "symmetry": "Au", "relative_intensity": null, "raman_active": false, "kinetic_energy": "N 85%"}, {"frequency_cm-1": 598, "symmetry": "B1g", "relative_intensity": null, "raman_active": true, "kinetic_energy": "Si 54%, N 42%"}, {"frequency_cm-1": 602, "symmetry": "B2g", "relative_intensity": null, "raman_active": true, "kinetic_energy": "N 72%, Si 25%"}, {"frequency_cm-1": 603, "symmetry": "B3g", "relative_intensity": null, "raman_active": true, "kinetic_energy": "N 64%, Si 33%"}, {"frequency_cm-1": 613, "symmetry": "B3u (∥ a)", "relative_intensity": 0, "raman_active": false, "kinetic_energy": "N 73%, Si 22%"}, {"frequency_cm-1": 619, "symmetry": "B2u (∥ b)", "relative_intensity": 11, "raman_active": false, "kinetic_energy": "N 50%, Si 48%"}, {"frequency_cm-1": 623, "symmetry": "Ag", "relative_intensity": null, "raman_active": true, "kinetic_energy": "Si 71%, N 27%"}, {"frequency_cm-1": 652, "symmetry": "B1g", "relative_intensity": null, "raman_active": true, "kinetic_energy": "N 53%, Si 45%"}, {"frequency_cm-1": 661, "symmetry": "B3u (∥ a)", "relative_intensity": 3, "raman_active": false, "kinetic_energy": "Si 63%, N 34%"}, {"frequency_cm-1": 666, "symmetry": "B3g", "relative_intensity": null, "raman_active": true, "kinetic_energy": "N 83%, Si 17%"}, {"frequency_cm-1": 666, "symmetry": "B1u (∥ c)", "relative_intensity": 6, "raman_active": false, "kinetic_energy": "N 65%, Si 35%"}, {"frequency_cm-1": 670, "symmetry": "Au", "relative_intensity": null, "raman_active": false, "kinetic_energy": "N 83%, Si 16%"}, {"frequency_cm-1": 674, "symmetry": "B2g", "relative_intensity": null, "raman_active": true, "kinetic_energy": "Si 57%, N 43%", "motion": "stretches Si–N"}, {"frequency_cm-1": 678, "symmetry": "B2u (∥ b)", "relative_intensity": 0, "raman_active": false, "kinetic_energy": "N 48%, Si 41%"}, {"frequency_cm-1": 683, "symmetry": "B1g", "relative_intensity": null, "raman_active": true, "kinetic_energy": "N 52%, Si 35%"}, {"frequency_cm-1": 688, "symmetry": "Ag", "relative_intensity": null, "raman_active": true, "kinetic_energy": "N 71%, Si 27%"}, {"frequency_cm-1": 691, "symmetry": "Au", "relative_intensity": null, "raman_active": false, "kinetic_energy": "N 62%, Si 38%", "motion": "stretches Si–N"}, {"frequency_cm-1": 693, "symmetry": "B2u (∥ b)", "relative_intensity": 11, "raman_active": false, "kinetic_energy": "N 51%, Si 45%", "motion": "stretches Si–N"}, {"frequency_cm-1": 700, "symmetry": "B3g", "relative_intensity": null, "raman_active": true, "kinetic_energy": "N 56%, Si 44%", "motion": "stretches Si–N"}, {"frequency_cm-1": 700, "symmetry": "B1g", "relative_intensity": null, "raman_active": true, "kinetic_energy": "Si 57%, N 41%", "motion": "stretches Si–N"}, {"frequency_cm-1": 703, "symmetry": "Ag", "relative_intensity": null, "raman_active": true, "kinetic_energy": "Si 46%, N 44%"}, {"frequency_cm-1": 705, "symmetry": "B3u (∥ a)", "relative_intensity": 2, "raman_active": false, "kinetic_energy": "N 69%, Si 27%"}, {"frequency_cm-1": 713, "symmetry": "B1g", "relative_intensity": null, "raman_active": true, "kinetic_energy": "Si 53%, N 44%", "motion": "stretches Si–N"}, {"frequency_cm-1": 713, "symmetry": "B1u (∥ c)", "relative_intensity": 21, "raman_active": false, "kinetic_energy": "Si 58%, N 42%", "motion": "stretches Si–N"}, {"frequency_cm-1": 716, "symmetry": "Ag", "relative_intensity": null, "raman_active": true, "kinetic_energy": "N 56%, Si 40%", "motion": "stretches Si–N"}, {"frequency_cm-1": 717, "symmetry": "B2u (∥ b)", "relative_intensity": 3, "raman_active": false, "kinetic_energy": "Si 54%, N 44%", "motion": "stretches Si–N"}, {"frequency_cm-1": 721, "symmetry": "B2g", "relative_intensity": null, "raman_active": true, "kinetic_energy": "Si 66%, N 34%", "motion": "stretches Si–N"}, {"frequency_cm-1": 727, "symmetry": "B1u (∥ c)", "relative_intensity": 0, "raman_active": false, "kinetic_energy": "Si 66%, N 33%", "motion": "stretches Si–N"}, {"frequency_cm-1": 734, "symmetry": "B2g", "relative_intensity": null, "raman_active": true, "kinetic_energy": "Si 55%, N 44%", "motion": "stretches Si–N"}, {"frequency_cm-1": 736, "symmetry": "B3u (∥ a)", "relative_intensity": 84, "raman_active": false, "kinetic_energy": "N 45%, Si 43%", "motion": "stretches Si–N"}, {"frequency_cm-1": 742, "symmetry": "Au", "relative_intensity": null, "raman_active": false, "kinetic_energy": "Si 58%, N 42%", "motion": "stretches Si–N"}, {"frequency_cm-1": 743, "symmetry": "B1g", "relative_intensity": null, "raman_active": true, "kinetic_energy": "Si 58%, N 41%", "motion": "stretches Si–N"}, {"frequency_cm-1": 749, "symmetry": "B2u (∥ b)", "relative_intensity": 3, "raman_active": false, "kinetic_energy": "N 54%, Si 44%", "motion": "stretches Si–N"}, {"frequency_cm-1": 749, "symmetry": "B3u (∥ a)", "relative_intensity": 14, "raman_active": false, "kinetic_energy": "N 62%, Si 37%", "motion": "stretches Si–N"}, {"frequency_cm-1": 754, "symmetry": "B3g", "relative_intensity": null, "raman_active": true, "kinetic_energy": "Si 55%, N 44%", "motion": "stretches Si–N"}, {"frequency_cm-1": 754, "symmetry": "Ag", "relative_intensity": null, "raman_active": true, "kinetic_energy": "Si 54%, N 42%", "motion": "stretches Si–N"}, {"frequency_cm-1": 833, "symmetry": "B2u (∥ b)", "relative_intensity": 0, "raman_active": false, "kinetic_energy": "O 54%, Si 43%", "motion": "stretches Si–O"}, {"frequency_cm-1": 833, "symmetry": "B1g", "relative_intensity": null, "raman_active": true, "kinetic_energy": "O 53%, Si 42%", "motion": "stretches Si–O"}, {"frequency_cm-1": 836, "symmetry": "Ag", "relative_intensity": null, "raman_active": true, "kinetic_energy": "O 49%, Si 43%", "motion": "stretches Si–O"}, {"frequency_cm-1": 836, "symmetry": "B3u (∥ a)", "relative_intensity": 87, "raman_active": false, "kinetic_energy": "O 49%, Si 45%", "motion": "stretches Si–O"}, {"frequency_cm-1": 843, "symmetry": "B1u (∥ c)", "relative_intensity": 100, "raman_active": false, "kinetic_energy": "N 78%, Si 22%", "motion": "stretches Si–N"}, {"frequency_cm-1": 851, "symmetry": "Au", "relative_intensity": null, "raman_active": false, "kinetic_energy": "N 79%, Si 21%", "motion": "stretches Si–N"}, {"frequency_cm-1": 855, "symmetry": "B2g", "relative_intensity": null, "raman_active": true, "kinetic_energy": "N 79%, Si 21%", "motion": "stretches Si–N"}, {"frequency_cm-1": 859, "symmetry": "B2u (∥ b)", "relative_intensity": 32, "raman_active": false, "kinetic_energy": "N 79%, Si 20%", "motion": "stretches Si–N"}, {"frequency_cm-1": 866, "symmetry": "B3u (∥ a)", "relative_intensity": 90, "raman_active": false, "kinetic_energy": "N 80%, Si 19%", "motion": "stretches Si–N"}, {"frequency_cm-1": 867, "symmetry": "B1g", "relative_intensity": null, "raman_active": true, "kinetic_energy": "N 80%, Si 19%", "motion": "stretches Si–N"}, {"frequency_cm-1": 867, "symmetry": "Ag", "relative_intensity": null, "raman_active": true, "kinetic_energy": "N 79%, Si 20%", "motion": "stretches Si–N"}, {"frequency_cm-1": 886, "symmetry": "B3g", "relative_intensity": null, "raman_active": true, "kinetic_energy": "N 83%, Si 17%", "motion": "stretches Si–N"}, {"frequency_cm-1": 887, "symmetry": "B1u (∥ c)", "relative_intensity": 29, "raman_active": false, "kinetic_energy": "N 79%, Si 21%", "motion": "stretches Si–N"}, {"frequency_cm-1": 899, "symmetry": "B2u (∥ b)", "relative_intensity": 80, "raman_active": false, "kinetic_energy": "N 81%, Si 19%", "motion": "stretches Si–N"}, {"frequency_cm-1": 907, "symmetry": "Au", "relative_intensity": null, "raman_active": false, "kinetic_energy": "N 84%, Si 16%", "motion": "stretches Si–N"}, {"frequency_cm-1": 910, "symmetry": "B2g", "relative_intensity": null, "raman_active": true, "kinetic_energy": "N 76%, Si 24%", "motion": "stretches Si–N"}, {"frequency_cm-1": 910, "symmetry": "B1u (∥ c)", "relative_intensity": 83, "raman_active": false, "kinetic_energy": "N 76%, Si 24%", "motion": "stretches Si–N"}, {"frequency_cm-1": 926, "symmetry": "B3u (∥ a)", "relative_intensity": 33, "raman_active": false, "kinetic_energy": "N 84%, Si 16%", "motion": "stretches Si–N"}, {"frequency_cm-1": 941, "symmetry": "B3g", "relative_intensity": null, "raman_active": true, "kinetic_energy": "N 80%, Si 20%", "motion": "stretches Si–N"}, {"frequency_cm-1": 942, "symmetry": "B2g", "relative_intensity": null, "raman_active": true, "kinetic_energy": "N 81%, Si 19%", "motion": "stretches Si–N"}, {"frequency_cm-1": 943, "symmetry": "B1u (∥ c)", "relative_intensity": 13, "raman_active": false, "kinetic_energy": "N 82%, Si 18%", "motion": "stretches Si–N"}, {"frequency_cm-1": 946, "symmetry": "Au", "relative_intensity": null, "raman_active": false, "kinetic_energy": "N 81%, Si 19%", "motion": "stretches Si–N"}, {"frequency_cm-1": 946, "symmetry": "B2u (∥ b)", "relative_intensity": 69, "raman_active": false, "kinetic_energy": "N 78%, Si 21%", "motion": "stretches Si–N"}, {"frequency_cm-1": 952, "symmetry": "B1g", "relative_intensity": null, "raman_active": true, "kinetic_energy": "N 78%, Si 21%", "motion": "stretches Si–N"}, {"frequency_cm-1": 953, "symmetry": "Ag", "relative_intensity": null, "raman_active": true, "kinetic_energy": "N 85%", "motion": "stretches Si–N"}, {"frequency_cm-1": 959, "symmetry": "Ag", "relative_intensity": null, "raman_active": true, "kinetic_energy": "N 83%, Si 17%", "motion": "stretches Si–N"}, {"frequency_cm-1": 959, "symmetry": "B1g", "relative_intensity": null, "raman_active": true, "kinetic_energy": "N 85%", "motion": "stretches Si–N"}, {"frequency_cm-1": 980, "symmetry": "B3g", "relative_intensity": null, "raman_active": true, "kinetic_energy": "N 83%, Si 17%", "motion": "stretches Si–N"}, {"frequency_cm-1": 986, "symmetry": "B2g", "relative_intensity": null, "raman_active": true, "kinetic_energy": "N 78%, Si 22%", "motion": "stretches Si–N"}, {"frequency_cm-1": 987, "symmetry": "B3u (∥ a)", "relative_intensity": 4, "raman_active": false, "kinetic_energy": "N 86%", "motion": "stretches Si–N"}, {"frequency_cm-1": 992, "symmetry": "B2u (∥ b)", "relative_intensity": 0, "raman_active": false, "kinetic_energy": "N 83%, Si 16%", "motion": "stretches Si–N"}, {"frequency_cm-1": 1005, "symmetry": "Au", "relative_intensity": null, "raman_active": false, "kinetic_energy": "N 91%", "motion": "stretches Si–N"}, {"frequency_cm-1": 1008, "symmetry": "B3u (∥ a)", "relative_intensity": 8, "raman_active": false, "kinetic_energy": "N 83%, Si 16%", "motion": "stretches Si–N"}, {"frequency_cm-1": 1012, "symmetry": "B1g", "relative_intensity": null, "raman_active": true, "kinetic_energy": "N 75%, Si 24%", "motion": "stretches Si–N"}, {"frequency_cm-1": 1015, "symmetry": "Ag", "relative_intensity": null, "raman_active": true, "kinetic_energy": "N 85%", "motion": "stretches Si–N"}, {"frequency_cm-1": 1021, "symmetry": "B1u (∥ c)", "relative_intensity": 3, "raman_active": false, "kinetic_energy": "N 90%", "motion": "stretches Si–N"}, {"frequency_cm-1": 1025, "symmetry": "B3g", "relative_intensity": null, "raman_active": true, "kinetic_energy": "N 78%, Si 21%", "motion": "stretches Si–N"}, {"frequency_cm-1": 1034, "symmetry": "Au", "relative_intensity": null, "raman_active": false, "kinetic_energy": "N 82%, Si 18%", "motion": "stretches Si–N"}, {"frequency_cm-1": 1041, "symmetry": "B3u (∥ a)", "relative_intensity": 0, "raman_active": false, "kinetic_energy": "N 87%", "motion": "stretches Si–N"}, {"frequency_cm-1": 1043, "symmetry": "B2u (∥ b)", "relative_intensity": 5, "raman_active": false, "kinetic_energy": "N 84%, Si 16%", "motion": "stretches Si–N"}, {"frequency_cm-1": 1162, "symmetry": "Ag", "relative_intensity": null, "raman_active": true, "kinetic_energy": "N 84%, Si 16%", "motion": "stretches Si–N"}, {"frequency_cm-1": 1167, "symmetry": "B2u (∥ b)", "relative_intensity": 49, "raman_active": false, "kinetic_energy": "N 83%, Si 17%", "motion": "stretches Si–N"}, {"frequency_cm-1": 1173, "symmetry": "B1g", "relative_intensity": null, "raman_active": true, "kinetic_energy": "N 83%, Si 17%", "motion": "stretches Si–N"}, {"frequency_cm-1": 1196, "symmetry": "B3u (∥ a)", "relative_intensity": 0, "raman_active": false, "kinetic_energy": "N 81%, Si 19%", "motion": "stretches Si–N"}]}, "ground_state": {"method": "r²SCAN", "program": "dft", "energy_above_hull_meV_per_atom": 0, "magnetic_order": "none"}, "notes_on_the_results": {"notes": ["The second strongest line, at 866 cm⁻¹, is 90% as strong as the strongest, so a small error could make them change places.", "The Born charges, as means over directions and each element's atoms, are 3.73 for Y, 3.23 for Si, −2.36 for O and −2.77 for N. A line's dipole needn't follow from the mean Born charges, since their principal values run from −3.00 to −1.98 for O and from −4.06 to −1.68 for N."]}, "run_times": {"this_property": ["r²SCAN DFPT Γ-point phonons, permittivity and Born charges with their ground state (72 atoms, 16 k-points, further k-points of its own for the field's response): 3.8 min on 16 vCPUs (AMD EPYC)."]}}